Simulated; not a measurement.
{"formula": "KLi6TaO6", "space_group": "R-3m", "property": "Seebeck coefficient against doping and temperature", "of": {"carriers": "holes"}, "method": {"name": "Boltzmann equation at a constant relaxation time, on HSE06's bands with spin–orbit coupling, as our own script fitted them to its levels and r²SCAN's", "program": "The DFT code and BoltzTraP2 26.3.1", "known_error": "In our only tests with gaps over 1 eV in r²SCAN, on three oxides and TiCoSb, whose gaps reach 2.2 eV, it fell short of all 14 measured coefficients, typically by a third."}, "notes": ["BoltzTraP2 interpolated the bands from 83 k-points that symmetry leaves distinct, and misses further points near the edges by about 1 meV.", "Each mass is that of one parabolic band with as many holes and the same conductivity or Seebeck coefficient.", "The values without an axis are for grains of all orientations side by side.", "While one sign of carrier conducts, the coefficient depends on how the relaxation time changes with energy, and not on its length. The second set of values has scattering in proportion to the density of states, which in doped crystals missed measurements by more, nearly always falling short, and sometimes had the wrong sign.", "Doping only moves the Fermi level in the static crystal's bands, which is crude at 10²¹ per cm³. Phonon drag and polarons are left out, and whether the crystal can be so doped or so heated isn't calculated.", "The remaining notes are on the crystal's structure and ground state.", "In a wide-gap oxide of Ti, V, Nb, Ta, Mo or W, the gap in r²SCAN is typically 0 to 15% below the measured edge of absorption, by our tests."], "values": {"net_doping_per_cm3": [1e+18, 1e+19, 1e+20, 1e+21], "seebeck_coefficient_microvolt_per_K": {"300 K": [584, 386, 197, 82], "600 K": [710, 513, 320, 170], "900 K": [804, 606, 410, 233]}, "seebeck_coefficient_with_scattering_by_density_of_states_microvolt_per_K": {"300 K": [528, 331, 146, -5], "600 K": [617, 419, 224, 51], "900 K": [688, 489, 293, 110]}, "seebeck_coefficient_by_axis_microvolt_per_K": {"a": {"300 K": [581, 384, 194, 67], "600 K": [694, 497, 304, 150], "900 K": [784, 586, 391, 215]}, "c": {"300 K": [599, 402, 218, 131], "600 K": [770, 573, 381, 221], "900 K": [854, 656, 459, 272]}}, "conductivity_over_relaxation_time_1e18_per_ohm_m_s": {"300 K": [0.015, 0.15, 1.4, 11], "600 K": [0.011, 0.11, 1.1, 9.2], "900 K": [0.0085, 0.085, 0.84, 7.5]}, "conductivity_over_relaxation_time_by_axis_1e18_per_ohm_m_s": {"a": {"300 K": [0.019, 0.19, 1.8, 12], "600 K": [0.014, 0.14, 1.3, 10], "900 K": [0.0092, 0.092, 0.9, 7.7]}, "c": {"300 K": [0.0068, 0.068, 0.68, 7.6], "600 K": [0.0073, 0.073, 0.73, 7.7], "900 K": [0.0071, 0.071, 0.71, 7.0]}}, "fermi_level_below_the_valence_band_top_eV": {"300 K": [-0.11, -0.05, 0.02, 0.15], "600 K": [-0.29, -0.17, -0.05, 0.1], "900 K": [-0.51, -0.33, -0.15, 0.04]}, "conductivity_mass_in_electron_masses": {"300 K": [1.9, 1.9, 2.0, 2.6], "600 K": [2.5, 2.5, 2.5, 3.1], "900 K": [3.3, 3.3, 3.4, 3.8]}, "seebeck_mass_in_electron_masses": {"300 K": [2.0, 2.0, 2.0, 2.9], "600 K": [2.7, 2.7, 2.8, 3.7], "900 K": [3.7, 3.7, 3.7, 4.2]}, "highest_power_factor_over_relaxation_time_1e10_W_per_m_K2_s": {"300 K": 7.3, "600 K": 27, "900 K": 41}, "doping_at_that_power_factor_per_cm3": {"300 K": 1e+21, "600 K": 1e+21, "900 K": 1e+21}, "seebeck_coefficient_at_that_power_factor_microvolt_per_K": {"300 K": 82, "600 K": 170, "900 K": 233}, "with_a_coefficient_of_at_least_100_microvolt_per_K": {"highest_power_factor_over_relaxation_time_1e10_W_per_m_K2_s": {"300 K": 6.1}, "doping_at_that_power_factor_per_cm3": {"300 K": 2e+20}, "seebeck_coefficient_at_that_power_factor_microvolt_per_K": {"300 K": 138}}, "gap_of_these_bands_eV": 6.11}, "structure": {"cell": {"a": 8.191, "c": 7.188}, "sites": [["K", "3a", 0, 0, 0], ["Li", "18g", 0.3441, 0, 0.5], ["Ta", "3b", 0, 0, 0.5], ["O", "18h", 0.1187, 0.8813, 0.6531]], "relaxed_in": "r²SCAN", "starting_structure": "a calculated one from the Materials Project"}, "ground_state": {"method": "r²SCAN", "program": "dft", "energy_above_hull_meV_per_atom": 0, "magnetic_order": "none"}, "notes_on_the_results": {"notes": ["The bands are r²SCAN's, corrected by a fit to HSE06's own levels at 43 k-points. Near the edges the fit misses a point that is left out of it by about 2 meV, on average.", "The bands have a gap of 6.11 eV, against a gap of 4.96 eV in r²SCAN with spin–orbit coupling.", "Within 0.3 eV of their top, the valence bands have maxima at Γ (one valley), at Γ (one valley, 0.13 eV lower) and at Γ (one valley, 0.20 eV lower).", "The highest power factor is sought among the dopings of 10¹⁷ to 10²¹ per cm³ that give the coefficient the carriers' own sign, and leave the Fermi level within 0.5 eV of the gap. At 300, 600 and 900 K it is still rising at one of those limits. At 300 K its coefficient is under 100 μV/K in size, so the carriers' own conduction of heat would leave a poor thermoelectric."]}, "run_times": {"this_property": ["r²SCAN+SOC single point with band energies, 4 runs (14 atoms, 80 k-points): from 6 s (bands at 12 k-points) to 14 s (bands at 44 k-points) on 16 vCPUs (AMD EPYC), summing to 43 s.", "Gaussian-process model of a hybrid's correction to the bands, 3 runs: 1 to 2 s each on 4 vCPUs (Intel Xeon), summing to 5 s.", "HSE06+SOC single point with band energies, 2 runs (14 atoms, 54 k-points, light settings): 69 s (bands at 13 k-points) and 90 s (bands at 18 k-points) on 16 vCPUs (AMD EPYC).", "BoltzTraP2, band interpolation and Boltzmann transport (14 atoms, 12 bands, 83 irreducible k-points): 7 s on 4 vCPUs (Intel Xeon).", "BoltzTraP2, band interpolation and search for valleys (14 atoms, 12 bands, 83 irreducible k-points): 2 s on 4 vCPUs (Intel Xeon).", "Together these used 55 vCPU-minutes."]}}